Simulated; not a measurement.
{"formula": "LiBaCuF6", "space_group": "P312", "property": "altermagnetism and spin splitting", "method": {"name": "r²SCAN", "program": "dft", "known_error": "Its classing of a given order agreed with a second analysis for all 137 antiferromagnets in our tests, so it is as sure as the calculated order and structure."}, "notes": ["These values belong to the calculated collinear order, which may well not be the real one, and another order would have others.", "The remaining notes are on the crystal's structure and ground state.", "r²SCAN can choose the wrong magnetic order, or give one to a crystal that really has none."], "caution": "The crystal's structure or ground state is in some doubt; see the notes after the results.", "values": {"is_altermagnet": false, "largest_spin_moment_within_a_sphere_μB": 1.22}, "structure": {"cell": {"a": 5.191, "c": 5.552}, "sites": [["Li", "1a", 0, 0, 0], ["Ba", "1d", "1/3", "2/3", 0.5], ["Cu", "1e", "2/3", "1/3", 0], ["F", "6l", 0.3519, 0.0559, 0.1965]], "relaxed_in": "r²SCAN", "starting_structure": "a calculated one from the Alexandria database"}, "ground_state": {"method": "r²SCAN", "program": "dft", "energy_above_hull_meV_per_atom": 21, "magnetic_order": "antiferromagnetic"}, "notes_on_the_results": {"notes": ["In the calculated order, spins are opposed in 2/3 of the Cu–Cu pairs at 5.19 Å and in none at 5.55 Å. The real crystal's pattern can be another.", "It isn't an altermagnet, since a translation takes one spin's atoms to the other's, which makes the two spins' bands the same at every k-point. None of the orders that were searched is one.", "The remaining notes are on the crystal's structure and ground state.", "Without a U, the gap in r²SCAN of a compound with moments on an open d shell can be several times too narrow."]}}